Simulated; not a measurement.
{"formula": "Pt6Zn5Si", "space_group": "Immm", "property": "plasma frequency and Fermi velocity", "method": {"name": "r²SCAN", "program": "The DFT code and BoltzTraP2 26.3.1", "known_error": "In our tests on 28 metals, its plasma frequencies missed the measured ones by 13% in the median and were mostly too high, most of all in the magnets Fe and FeSn, at 1.7 and 2.6 times the measured."}, "notes": ["BoltzTraP2 interpolated the bands from 1513 irreducible k-points. The sums over the Fermi surface are at 300 K, without spin–orbit coupling. The plasma frequency is Drude's, unscreened. All electrons are taken to have one mean free path λ, which isn't calculated. Correlations that make electrons heavier are left out."], "values": {"plasma_frequency_eV": 6.44, "rms_fermi_velocity_1e5_m_per_s": 11.2, "resistivity_times_mean_free_path_1e-16_ohm_m2": 13.8, "lowest_plasma_frequency_eV": 5.29, "highest_plasma_frequency_eV": 7.74, "resistivity_times_mean_free_path_along_best_axis_1e-16_ohm_m2": 9.41, "resistivity_times_mean_free_path_along_worst_axis_1e-16_ohm_m2": 20.9}, "structure": {"cell": {"a": 4.034, "b": 7.018, "c": 11.955}, "sites": [["Pt", "4g", 0, 0.2818, 0], ["Pt", "8l", 0, 0.2325, 0.3369], ["Zn", "2b", 0, 0.5, 0.5], ["Zn", "4i", 0, 0, 0.1549], ["Zn", "4j", 0.5, 0, 0.3141], ["Si", "2c", 0.5, 0.5, 0]], "relaxed_in": "r²SCAN", "starting_structure": "a calculated one from the Alexandria database"}, "ground_state": {"method": "r²SCAN", "program": "dft", "energy_above_hull_meV_per_atom": 24, "magnetic_order": "none"}, "notes_on_the_results": {"notes": ["The plasma frequency is 7.74 eV along b, 6.05 along a and 5.29 along c, with a root mean square of 6.44. On their own k-mesh, these sums have 0.18 states per eV and atom at the Fermi level.", "The resistivity times λ is 9.41 × 10⁻¹⁶ Ω m² along b, 15.8 along a and 20.9 along c, with a harmonic mean of 13.8."]}, "run_times": {"this_property": ["r²SCAN single point with band energies, 8 runs (12 atoms, 300 k-points): from 11 s (bands at 93 k-points) to 29 s (bands at 757 k-points) on 16 vCPUs (AMD EPYC), summing to 2.9 min.", "BoltzTraP2, band interpolation and Boltzmann transport, 4 runs (12 atoms, 4 bands): from 12 s (93 irreducible k-points) to 18 s (1,513 irreducible k-points) on 4 vCPUs (AMD EPYC), summing to 54 s.", "Together these used 50 vCPU-minutes."]}}